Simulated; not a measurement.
{"formula": "Mg2V2O7", "space_group": "P-1", "property": "surface energy and band edges", "of": {"face": "(0 1 0)", "termination": "O, with O at 0.21 Å, O at 0.39 Å and Mg2V at 0.89 Å beneath it as cut"}, "method": {"name": "r²SCAN on a slab, with HSE06 for the band edges that are marked so", "program": "dft", "known_error": "In our tests on ten faces, ionisation energies were on average 0.4 eV off in HSE06 and 0.8 in r²SCAN, and up to 1.1 and 1.7 too low (MgO), and seven faces' affinities 0.3 and 0.4 eV off on average, and up to 0.9 and 1.2; the surface energy is untested."}, "notes": ["The cut breaks 11.8 Mg–O (2.06 to 2.10 Å) and 3.9 V–O (2.35 Å) bonds per nm², for the two new faces together.", "The slab is bare and stoichiometric. A learned potential (PET-OMat) chose its cut and starting positions, from which r²SCAN relaxed it, with its middle held. A reconstruction may have been missed.", "The remaining notes are on the crystal's structure and ground state.", "A real form can lie above another if it is made at high pressure or temperature. DFT can also misrank two forms, as r²SCAN puts rutile above anatase, and hcp Co above bcc.", "In our tests on thirteen oxides of pentavalent V, the gap in r²SCAN was from 13% narrower than the measured one to 30% wider, and more often wider."], "caution": "Some of these results are doubtful; see the notes after them.", "structure": {"cell": {"a": 4.93, "b": 5.406, "c": 10.592, "alpha": 101.01, "beta": 102.39, "gamma": 98.56}, "sites": [["Mg", "2i", 0.012, 0.2896, 0.084], ["Mg", "2i", 0.074, 0.2869, 0.5832], ["V", "2i", 0.3575, 0.2906, 0.8634], ["V", "2i", 0.4621, 0.1523, 0.3598], ["O", "2i", 0.1323, 0.4598, 0.7862], ["O", "2i", 0.1925, 0.0783, 0.9329], ["O", "2i", 0.2094, 0.0543, 0.4378], ["O", "2i", 0.2642, 0.6148, 0.5402], ["O", "2i", 0.2929, 0.5812, 0.0448], ["O", "2i", 0.3172, 0.2636, 0.2344], ["O", "2i", 0.3982, 0.1195, 0.7095]], "relaxed_in": "r²SCAN", "starting_structure": "a measured one from the Crystallography Open Database", "slab": {"atoms": 66, "thickness_A": 15.6, "surface_cell": {"a": 4.93, "b": 10.59, "gamma": 77.6}}}, "values": {"surface_energy_J_per_m2": 0.67, "ionisation_energy_eV": 7.96, "electron_affinity_eV": 4.84, "ionisation_energy_hse06_eV": 8.71, "electron_affinity_hse06_eV": 4.4, "gap_at_face_eV": 3.12, "tensile_surface_stress_averaged_over_directions_N_per_m": 1.1, "outer_atoms_move_out_from_slab_middle_A": {"O": 0.07}}, "ground_state": {"method": "r²SCAN", "program": "dft", "energy_above_hull_meV_per_atom": 9, "magnetic_order": "none"}, "notes_on_the_results": {"notes": ["The surface stress isn't converged with thickness: a thinner slab gives 1.3 N/m.", "The remaining notes are on the crystal's structure and ground state.", "The crystal lies 9 meV per atom above another structure of this formula, a measured one (COD 9009746) in space group P2_1/c."]}, "run_times": {"this_property": ["The learned potential PET-OMat, first guess at the structure, which DFT may not use (22 atoms): 13 s on 4 vCPUs (AMD EPYC).", "The learned potential PET-OMat, screening and relaxations of candidate slabs, 3 runs (at most 128 atoms): from 1.9 min (1 face) to 9.2 min (16 faces) on 16 vCPUs, summing to 13 min.", "r²SCAN relaxation in a fixed cell, 6 runs (cell with vacuum): from 2.1 min (44 atoms, 8 k-points, 6 steps) to 7.3 min (88 atoms, 8 k-points, 5 steps) on 16 vCPUs, summing to 23 min.", "r²SCAN single point, 10 runs: from 7 s (22 atoms, 60 k-points) to 82 s (88 atoms, 10 k-points, cell with vacuum) on 16 vCPUs, summing to 5.4 min.", "r²SCAN single point, 2 runs (22 atoms, 50 k-points): 13 to 16 s each on 4 vCPUs (AMD EPYC).", "r²SCAN single point with band energies, 3 runs (cell with vacuum): from 53 s (66 atoms, 10 k-points, bands at 22 k-points) to 3.5 min (66 atoms, 20 k-points, bands at 38 k-points) on 16 vCPUs, summing to 7.2 min.", "r²SCAN single point with band energies, 2 runs (22 atoms, bands at 1 k-point): 10 s (24 k-points) and 13 s (32 k-points) on 4 vCPUs (AMD EPYC).", "HSE06 single point with band energies (22 atoms, 24 k-points, bands at 2 k-points): 2.0 min on 16 vCPUs (AMD EPYC).", "HSE06 single point, 3 runs (cell with vacuum): from 5.5 min (44 atoms, 9 k-points) to 76 min (66 atoms, 6 k-points) on 16 vCPUs, summing to 96 min.", "Together these used 39 vCPU-hours.", "These runs were for 3 cuts of its faces together."]}}